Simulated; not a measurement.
{"formula": "Sr2PtAlO6", "space_group": "R-3m", "property": "orbital make-up of the electronic states", "method": {"name": "r²SCAN, with Löwdin's projections of the states", "program": "our DFT code", "known_error": "In our tests on 61 crystals, our DFT code and VASP agreed within 0.05 eV on a centre and 1 point on a share nine times in ten, but another choice of orbitals often changes a share by 10 to 60% of itself, and typically moves a centre by 0.1 eV, or by 0.3 for an early metal's d and 0.7 for a metal's p."}, "notes": ["Our DFT code projects the states on free atoms' orbitals, made orthogonal by Löwdin's method, and our own script averages over energy, so counts and shares are approximate.", "A shell's centre is the mean energy of the middle 80% of its filled states, over all its element's atoms, and its marks are the means around their 10% and 90% points. Its count includes its share of the bonds, so a formally empty shell has one too.", "What a shell has below the lowest energy that is counted, as in the 2s bands of N, O and F, is left out, so its count can be short.", "Energies are from the Fermi level, and states are counted down to −12 eV. A shell may have gaps between its marks, so its centre is a mean and needn't be a level. Weight in a distant band can pull a mark far out, and the centre too.", "Densities of states are of both spins, and are converged to about 5%, except beside narrow peaks and in dips. Those at the Fermi level are averaged over about 0.1 eV, so beside a steep edge they take in its tail.", "The rest of the states lies in shells that aren't named, such as most elements' outer s, or in no orbital, as between the atoms. Most metals' empty p shells aren't projected on, so their neighbours' counts and shares take in part of that weight.", "The empty d shell of Sr is projected on for the shares, and not for the counts.", "The d shell of Sr is wide enough to take in part of the neighbours' states, so its weight at the Fermi level can be too high.", "These states are calculated without spin–orbit coupling, which would split Pt 5d.", "The remaining notes are on the crystal's structure and ground state.", "Without a U, r²SCAN can turn an insulating oxide or halide with moments into a metal.", "r²SCAN can give a metal moments that are too large, or that the real one lacks, and can choose the wrong order."], "caution": "The crystal's structure or ground state is in some doubt; see the notes after the results.", "structure": {"cell": {"a": 5.517, "c": 27.826}, "sites": [["Sr", "6c", 0, 0, 0.1271], ["Sr", "6c", 0, 0, 0.2854], ["Pt", "6c", 0, 0, 0.4097], ["Al", "3a", 0, 0, 0], ["Al", "3b", 0, 0, 0.5], ["O", "18h", 0.1559, 0.8441, 0.4571], ["O", "18h", 0.1606, 0.8394, 0.0385]], "relaxed_in": "r²SCAN", "starting_structure": "a calculated one from the Alexandria database"}, "values": {"filled_shells": {"Pt 5d": {"electrons_per_atom": 7.4, "centre_eV": -4.77, "lower_mark_eV": -6.9, "upper_mark_eV": -0.5}, "Al 3p": {"electrons_per_atom": 0.6, "centre_eV": -4.67, "lower_mark_eV": -6.8, "upper_mark_eV": -1.7}, "O 2p": {"electrons_per_atom": 5.1, "centre_eV": -3.02, "lower_mark_eV": -6.3, "upper_mark_eV": -0.9}}, "states_at_the_fermi_level_per_eV_per_atom": 0.2, "mean_states_per_eV_per_atom_in_ranges_from_the_fermi_level": {"−1.5 to 0 eV": 0.56, "−0.3 to 0 eV": 0.46, "0 to 0.3 eV": 0.18, "0 to 1.5 eV": 0.067}, "shares_at_the_fermi_level_percent": {"O 2p": 65, "Pt 5d": 31, "Sr 4d": 3, "the rest": 2}, "states_at_the_fermi_level_per_eV_per_atom_of_its_element": {"Sr 4d": 0.026, "Pt 5d": 0.63, "Al 3p": 0.007, "O 2p": 0.22}}, "ground_state": {"method": "r²SCAN", "program": "our DFT code", "energy_above_hull_meV_per_atom": 41, "magnetic_order": "ferromagnetic", "kind_of_order_is_decided_in_this_method": false}, "notes_on_the_results": {"notes": ["Within 1.5 eV of the Fermi level the density of states, per eV and atom and averaged over about 0.1 eV, is highest (0.85) at the lower end of that range. Within 1.5 eV of the Fermi level it is lowest (0.000) at +1.40 eV.", "The remaining notes are on the crystal's structure and ground state.", "The magnetic order is undecided, since the lowest states are too close to rank with confidence.", "The Pt ions lie on a symmetry axis and, by a rough count from the net moment, may have their d level partly filled. Uniform strains that split it led to no clearly lower state, but no run started from a Jahn–Teller distortion that alternates from ion to ion. So r²SCAN could have missed a gap that needs such a distortion, or an order of the orbitals or charges.", "The moments vanish in a run with spin–orbit coupling, so the magnetic order that is given may exist only without it."]}, "run_times": {"this_property": ["Our DFT code, r²SCAN single point with density of states, 2 runs (20 atoms, 8×8×8 k-mesh, 14×14×14 k-mesh for the density of states, spin-polarised): 2.4 to 2.9 min each on 16 vCPUs (Intel Xeon).", "Of these, the runs added for the analysis of the shells (methods run: r²SCAN) used 47 vCPU-minutes.", "Of these, the runs added for the analysis of the Fermi level (methods run: r²SCAN) used 39 vCPU-minutes.", "A calculation may also rest on runs that weren't added for it."]}}